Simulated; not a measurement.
{"formula": "C12H6F2N2O4Zn", "space_group": "Fdd2", "property": "band gap", "method": {"name": "HSE06, without phonons or spin–orbit coupling, but for the values that name the coupling", "program": "dft"}, "notes": ["Coordinates of k are in the reciprocal axes of the conventional cell."], "structure": {"cell": {"a": 12.309, "b": 19.876, "c": 9.353}, "sites": [["Zn", "8a", 0, 0, 0.0008], ["C", "16b", 0, 0.1771, 0.5308], ["C", "16b", 0.0215, 0.1091, 0.5507], ["C", "16b", 0.0688, 0.2152, 0.4452], ["C", "16b", 0.0711, 0.3736, 0.6486], ["C", "16b", 0.0945, 0.2899, 0.1017], ["C", "16b", 0.1108, 0.0834, 0.4799], ["O", "16b", 0.1072, 0.0728, 0.9497], ["O", "16b", 0.1223, 0.2319, 0.0653], ["N", "16b", 0.0931, 0.4393, 0.6329], ["H", "16b", -0.0009, 0.3535, 0.5967], ["H", "16b", 0.0297, 0.4219, 0.1188], ["H", "16b", 0.0522, 0.268, 0.4263], ["F", "16b", 0.1162, 0.2676, 0.7408]], "relaxed_in": "r²SCAN+rVV10", "starting_structure": "a measured one from the Crystallography Open Database"}, "values": {"band_gap_eV": 4.61, "gap_type": "direct", "valence_top_at": "Γ", "conduction_bottom_at": "Γ", "least_direct_gap_eV": 4.61, "band_gap_with_spin_orbit_eV": 4.61}, "ground_state": {"method": "r²SCAN+rVV10", "program": "dft", "energy_above_hull_meV_per_atom": 281, "band_gap_eV": 3.23, "magnetic_order": "none"}, "notes_on_the_results": {"notes": ["The conduction bands are as low at a point near k = (0.4, 0, 0), to within 0.01 eV.", "Spin–orbit coupling doesn't change the gap in r²SCAN on this structure, and so is taken not to change HSE06's."], "on_the_method": {"known_error": "In our tests on crystals other than halides to which it gave 4 to 6 eV, HSE06 missed 14 measured band gaps by 0.4 eV on average, nearly always too narrow, and 28 edges of absorption by as much, either way."}}, "run_times": {"this_property": ["HSE06 single point with band energies (54 atoms, 12 k-points, bands at 4 k-points): 92 s on 16 vCPUs (AMD EPYC).", "r²SCAN single point (54 atoms, 16 k-points): 22 s on 4 vCPUs (AMD EPYC).", "r²SCAN single point (54 atoms, 75 k-points): 21 s on 16 vCPUs (AMD EPYC).", "r²SCAN single point with band energies, 2 runs (54 atoms, 16 k-points): 17 s (bands at 11 k-points) and 41 s (bands at 53 k-points) on 16 vCPUs (AMD EPYC).", "r²SCAN+SOC single point with band energies (54 atoms, 16 k-points, with a search for the band edges over many further k-points): 1.9 min on 16 vCPUs (AMD EPYC).", "Together these used 77 vCPU-minutes.", "Of these, the runs added for a study of the band edges with spin–orbit coupling (methods run: r²SCAN, r²SCAN+SOC) used 52 vCPU-minutes.", "A calculation may also rest on runs that weren't added for it."]}}